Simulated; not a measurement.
{"formula": "TaRh2", "space_group": "I4_1/amd", "property": "electric field gradients and quadrupole couplings", "method": {"name": "r²SCAN", "program": "dft", "known_error": "In our tests on 74 crystals, 83 quadrupole couplings of various elements lay typically 10% from the measured ones, and within 25% four times in five, though small ones can be far off."}, "notes": ["The gradients are for atoms at rest. Vzz is the tensor's principal value of largest size. A coupling is the size of eQVzz/h, for the isotope's tabulated quadrupole moment Q (Stone, IAEA, INDC(NDS)-0833, 2021). A site's number counts its element's sites in the structure's order.", "Spin–orbit coupling is left out, which can move the gradients at and beside Ta. In our tests it moved some heavy elements' by next to nothing, and Bi's in Bi₂Se₃ by over half."], "caution": "Some of these results are doubtful; see the notes after them.", "values": {"sites": {"Ta": {"Vzz_1e21_V_per_m2": 2.86, "asymmetry": 0.96, "Vzz_axis": "at right angles to c", "isotope": "181Ta", "quadrupole_coupling_size_MHz": 219, "highest_NQR_line_MHz": 42.2}, "Rh1": {"Vzz_1e21_V_per_m2": -3.27, "asymmetry": 0.76}, "Rh2": {"Vzz_1e21_V_per_m2": -2.24, "asymmetry": 0.54}}}, "structure": {"origin_choice": 2, "cell": {"a": 3.854, "c": 24.055}, "sites": [["Ta", "8e", 0, 0.25, 0.298], ["Rh", "8e", 0, 0.25, 0.1256], ["Rh", "8e", 0, 0.25, 0.7918]], "relaxed_in": "r²SCAN", "starting_structure": "a calculated one from the Alexandria database"}, "ground_state": {"method": "r²SCAN", "program": "dft", "energy_above_hull_meV_per_atom": 0, "magnetic_order": "none"}, "notes_on_the_results": {"notes": ["By Löwdin's projections, Ta's d orbitals hold 3.83 electrons, and dxy + dx²−y² − (dxz + dyz)/2 − dz² is 0.00, with z along the axis of Vzz. These counts move charge from anions to cations, so they compare only between sites with like neighbours, and to about 0.03 electron. A positive imbalance makes Vzz more positive, but uneven p orbitals, which aren't counted, often outweigh it.", "At Rh1 and Rh2, a coarser mesh of k-points may change the gradient by up to a quarter, or by 0.04 × 10²¹ V/m² where it is small.", "Where the asymmetry is near 1, Vzz's sign and axis say little."]}, "run_times": {"this_property": ["r²SCAN single point with electric field gradients (12 atoms, 1,152 k-points): 17 s on 16 vCPUs (Intel Xeon).", "r²SCAN single point with electric field gradients (12 atoms, 484 k-points): 42 s on 4 vCPUs (Intel Xeon).", "r²SCAN single point (12 atoms, 484 k-points): 18 s on 4 vCPUs (AMD EPYC).", "Together these used 8.5 vCPU-minutes."]}}